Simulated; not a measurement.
{"material": "amorphous Si₇₀B₂₅Zr₅ oxide", "nominal_atomic_percent": {"B": 8.7, "O": 65.22, "Si": 24.35, "Zr": 1.74}, "how_its_cells_were_made": "The learned potential PET-MAD-S 1.6 cooled 6 melts of about 99 atoms (starting temperature 4400 to 4500 K) at 120 K/ps, with its pressure corrected to DFT's, to 45% of their starting temperature, and then to 300 K in a few ps. VASP, in r²SCAN+rVV10 without spin, then relaxed each glass's atoms and volume at 0 K. Springs kept the hot anions from pairing. So fast a quench leaves more disorder than a real glass has, and the composition may really crystallise or unmix.", "cell": "Number 6 of 6. One cell's values scatter about the glass's.", "atoms_in_the_cell": {"B": 10, "O": 65, "Si": 24, "Zr": 1}, "structure": {"method": "A learned potential's quench, last relaxed in r²SCAN+rVV10 by our DFT code.", "cubic_cell_side_angstrom": 11.437, "positions_angstrom": {"B": [[10.99, 0.13, 6.03], [8.65, 8.1, 5.5], [7.98, 0.44, 2.11], [11.24, 9.25, 1.7], [4.88, 4.0, 7.04], [5.98, 3.9, 4.99], [3.66, 10.65, 10.87], [0.01, 0.27, 1.62], [9.58, 1.69, 0.77], [5.64, 4.06, 3.24]], "O": [[11.36, 7.08, 7.19], [2.4, 6.26, 6.87], [1.83, 4.85, 4.75], [8.92, 8.33, 6.82], [11.39, 4.18, 9.66], [4.04, 0.21, 5.36], [4.94, 4.12, 8.39], [1.93, 8.03, 8.68], [9.92, 2.78, 0.03], [1.3, 11.03, 8.63], [8.14, 0.43, 8.22], [5.16, 4.18, 2.0], [1.58, 5.9, 2.23], [6.74, 9.85, 7.27], [10.73, 9.39, 8.15], [4.56, 3.9, 10.95], [10.96, 6.48, 0.63], [9.16, 6.89, 2.49], [1.23, 3.92, 7.27], [2.51, 4.57, 9.45], [7.03, 6.4, 9.29], [0.04, 10.49, 2.3], [8.93, 6.85, 5.03], [5.78, 5.05, 4.22], [10.2, 10.74, 5.18], [8.89, 4.78, 10.09], [6.86, 11.25, 1.66], [5.32, 7.54, 7.49], [9.57, 7.14, 9.08], [1.07, 1.09, 1.71], [10.36, 0.07, 9.57], [3.13, 9.42, 10.6], [4.2, 10.12, 7.55], [5.98, 2.92, 3.99], [0.52, 9.38, 10.47], [10.38, 0.57, 0.87], [1.47, 2.14, 9.3], [5.75, 0.82, 7.22], [2.45, 10.38, 3.69], [1.91, 7.17, 11.2], [3.23, 1.13, 7.72], [8.22, 9.12, 4.67], [3.71, 4.05, 6.34], [7.75, 0.16, 5.6], [8.67, 11.38, 3.18], [5.65, 8.75, 9.48], [8.4, 1.6, 1.46], [10.92, 5.51, 3.82], [2.95, 2.89, 1.35], [0.84, 3.44, 2.82], [8.46, 7.05, 11.4], [2.63, 1.66, 3.7], [6.03, 3.78, 6.33], [9.54, 2.51, 8.89], [5.31, 1.79, 0.85], [1.66, 8.68, 6.06], [10.98, 8.18, 4.06], [3.2, 0.37, 10.28], [10.05, 8.92, 1.14], [4.58, 0.17, 2.81], [0.84, 11.43, 5.74], [4.47, 6.28, 9.78], [0.89, 8.41, 1.77], [4.66, 10.7, 0.34], [10.44, 0.89, 7.01]], "Si": [[4.1, 4.71, 9.65], [7.11, 11.42, 7.07], [1.5, 7.55, 7.19], [9.94, 3.56, 10.05], [1.89, 2.29, 2.41], [10.04, 6.88, 3.85], [10.12, 7.93, 7.8], [9.62, 7.33, 1.03], [9.63, 0.98, 8.42], [0.93, 4.95, 3.41], [4.49, 3.16, 0.92], [11.43, 10.33, 9.25], [2.26, 4.76, 6.3], [1.28, 3.7, 8.89], [5.44, 9.14, 7.89], [1.89, 8.48, 10.23], [1.02, 6.92, 1.1], [4.27, 0.21, 6.93], [2.3, 0.8, 9.0], [8.49, 6.33, 9.95], [5.34, 0.27, 1.4], [8.64, 10.68, 4.63], [3.4, 0.23, 3.89], [5.63, 7.15, 9.08]], "Zr": [[0.85, 9.71, 4.6]]}}, "density": {"method": "The volume that VASP's r²SCAN+rVV10 gave after the learned potential's quench.", "known_error": "It was 4% from the measured density (root mean square) in 45 oxide glasses and dense films.", "g_per_cm3": 2.12}, "thermal_conductivity": {"method": "Calculated by the harmonic theory of Allen and Feldman, in r²SCAN+rVV10 without spin, by our plane-wave PAW DFT code. That relaxed the cell's atoms again at its volume, to 0.003 eV/Å, and found its force constants by perturbation theory, at 500 eV and Γ. They were interpolated to 4×4×4 wavevectors, with the long-ranged forces of the Born charges. A mode's diffusivity sums its couplings to the others by the heat flux, and we gave that sum's delta function a Gaussian's standard deviation of 1.6 meV, which is four spacings of the lower half of the modes. The modes have Bose–Einstein statistics, and the structure is frozen at every temperature. Anharmonicity, the long free paths of sound waves, any electrons' heat and a film's interfaces are left out.", "known_error": "It usually reads low, and it failed its check on films. For about 55 bulk oxide glasses at room temperature, it gave a median 0.8 of the measured value, and 0.65 to 1.1 for eight in ten. About a quarter of those were measured as diffusivities, which we multiplied by our own heat capacities. For 19 oxide and nitride films the median was 0.8 too, but that range was 0.5 to 1.6, and it predicted the changes between one laboratory's films no better than assuming none. In–Zn and In–Ga–Zn oxides read 0.45 to 0.75, and no oxide of Hf or Zr could be checked. Other temperatures are nearly unchecked, and the cold values can be much lower still, as Si₃N₄'s was at 100 K.", "at_300_k_w_per_m_k": 0.793, "along_x_y_and_z_at_300_k_w_per_m_k": [0.623, 0.838, 0.918], "by_temperature_w_per_m_k": {"100 K": 0.411, "150 K": 0.556, "200 K": 0.659, "250 K": 0.735, "300 K": 0.793, "400 K": 0.875, "500 K": 0.928, "600 K": 0.964}}, "dielectric_response": {"method": "Perturbation theory in r²SCAN+rVV10 by our DFT code, on a shifted 2×2×2 mesh, with the ions' part from the harmonic modes at Γ. One soft mode can dominate that part in a cell.", "known_error": "These weren't themselves checked against measurements. In 356 oxide cells both constants were a median 2% above those of a method in VASP, whose static constant erred by about 25% against measured oxides. That one was 1.6 to 1.8 times too high for five of nine films with much La or Zr, and only 0.4 to 0.6 of the four highest measured constants, those of Nb₂O₅, SrTa₂O₆, LaLuO₃ and a bismuth borate.", "electronic_dielectric_constant": 2.12, "static_dielectric_constant": 3.65, "mean_born_charges_e": {"B": 2.11, "O": -1.57, "Si": 3.21, "Zr": 4.04}}, "run_times": ["r²SCAN+rVV10 relaxation, perturbation theory with a field and Allen–Feldman sums in our DFT code (100 atoms): 451 s on 16 vCPUs (AMD EPYC)."]}